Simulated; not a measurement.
{"formula": "Pd12Ga3Sn", "space_group": "P4/mmm", "property": "orbital make-up of the electronic states", "method": {"name": "r²SCAN, with Löwdin's projections of the states", "program": "our DFT code", "known_error": "In our tests on 61 crystals, our DFT code and VASP agreed within 0.05 eV on a centre and 1 point on a share nine times in ten, but another choice of orbitals often changes a share by 10 to 60% of itself, and typically moves a centre by 0.1 eV, or by 0.3 for an early metal's d and 0.7 for a metal's p."}, "notes": ["Our DFT code projects the states on free atoms' orbitals, made orthogonal by Löwdin's method, and our own script averages over energy, so counts and shares are approximate.", "A shell's centre is the mean energy of the middle 80% of its filled states, over all its element's atoms, and its marks are the means around their 10% and 90% points. Its count includes its share of the bonds, so a formally empty shell has one too.", "Energies are from the Fermi level, and states are counted down to −12 eV, or −17 for Ga 4s, Ga 4p, Sn 5s and Sn 5p. A shell may have gaps between its marks, so its centre is a mean and needn't be a level. Weight in a distant band can pull a mark far out, and the centre too.", "Densities of states are of both spins, and are converged to about 5%, except beside narrow peaks and in dips. Those at the Fermi level are averaged over about 0.1 eV, so beside a steep edge they take in its tail.", "The rest of the states lies in shells that aren't named, such as most elements' outer s, or in no orbital, as between the atoms. Most metals' empty p shells aren't projected on, so their neighbours' counts and shares take in part of that weight.", "These states are calculated without spin–orbit coupling, which would split Sn 5p."], "values": {"filled_shells": {"Pd 4d": {"electrons_per_atom": 9.3, "centre_eV": -2.69, "lower_mark_eV": -4.6, "upper_mark_eV": -0.8}, "Ga 4s": {"electrons_per_atom": 1.2, "centre_eV": -6.43, "lower_mark_eV": -8.3, "upper_mark_eV": -0.6}, "Ga 4p": {"electrons_per_atom": 1.9, "centre_eV": -3.82, "lower_mark_eV": -5.7, "upper_mark_eV": -1.3}, "Sn 5s": {"electrons_per_atom": 1.4, "centre_eV": -7.59, "lower_mark_eV": -9.6, "upper_mark_eV": -0.7}, "Sn 5p": {"electrons_per_atom": 2.4, "centre_eV": -4.24, "lower_mark_eV": -5.8, "upper_mark_eV": -1.4}}, "states_at_the_fermi_level_per_eV_per_atom": 0.73, "mean_states_per_eV_per_atom_in_ranges_from_the_fermi_level": {"−1.5 to 0 eV": 1.24, "−0.3 to 0 eV": 1.0, "0 to 0.3 eV": 0.52, "0 to 1.5 eV": 0.26}, "shares_at_the_fermi_level_percent": {"Pd 4d": 77, "Ga 4s": 5, "Ga 4p": 4, "Sn 5p": 2, "Sn 5s": 1, "the rest": 10}, "states_at_the_fermi_level_per_eV_per_atom_of_its_element": {"Pd 4d": 0.75, "Ga 4s": 0.2, "Ga 4p": 0.17, "Sn 5s": 0.16, "Sn 5p": 0.21}}, "structure": {"cell": {"a": 3.934, "c": 15.516}, "sites": [["Pd", "1a", 0, 0, 0], ["Pd", "1b", 0, 0, 0.5], ["Pd", "2g", 0, 0, 0.2455], ["Pd", "4i", 0, 0.5, 0.1224], ["Pd", "4i", 0, 0.5, 0.3683], ["Ga", "1c", 0.5, 0.5, 0], ["Ga", "2h", 0.5, 0.5, 0.2445], ["Sn", "1d", 0.5, 0.5, 0.5]], "relaxed_in": "r²SCAN", "starting_structure": "a calculated one from the Alexandria database"}, "ground_state": {"method": "r²SCAN", "program": "our DFT code", "energy_above_hull_meV_per_atom": 51, "magnetic_order": "none"}, "notes_on_the_results": {"notes": ["Within 1.5 eV of the Fermi level the density of states, per eV and atom and averaged over about 0.1 eV, is highest (2.03) at the lower end of that range. Within 1.5 eV of the Fermi level it is lowest (0.074) at +0.70 eV."]}, "run_times": {"this_property": ["Our DFT code, r²SCAN single point with density of states (16 atoms, 243 k-points, 1,445-point k-mesh for the density of states): 49 s on 16 vCPUs (Intel Xeon)."]}}